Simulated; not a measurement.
{"formula": "Al2WO6", "space_group": "P4_2/mnm", "property": "core-level shift in X-ray photoemission", "of": {"line": "W 4f", "reference": "tungsten, in space group 229"}, "method": {"name": "r²SCAN without spin–orbit coupling, with a core electron taken out of one atom in a supercell of 72 atoms, and the valence electrons relaxed (ΔSCF). Our own script subtracts the reference crystal's result", "program": "VASP 6.6.1, with our DFT code and pydefect 0.10.1 for a charged supercell's images", "known_error": "In our tests on 16 lines of oxides with a gap, 11 shifts were 0.4 to 1.5 eV above the measured ones, by 1.1 on average, and the others, which were Ti's and those of the narrow-gap Bi₂O₂Se, were up to 0.8 below them."}, "notes": ["The hole leaves the supercell charged. The screening part includes a correction of +0.52 eV for its periodic images, with the electrons' permittivity of 4.3 to 4.8 that our DFT code gives in r²SCAN.", "Counted from the valence band's top, as the known error's measurements of such crystals are too, a shift tells as much of that top as of the atom's charge. Counted from the Fermi level, as most spectra are, the line would lie higher by up to that top's real distance from the conduction band. The top is r²SCAN's, whose error differs between kinds of state, so a small shift between two crystals with unlike tops may be the functional's.", "A positive shift is a higher binding energy than the reference's. The initial-state part is from the level's depth in the ground state, and the screening part is positive where the hole is screened less well than in the reference. Satellites, vibrations and surfaces are left out.", "The level's depth is from the crystal's own cell, and the screening part from two runs of the supercell with the same settings, with the hole and without. There the hole's atom is a species of its own, and the others may have softer PAW files.", "The reference was calculated at its measured structure.", "The remaining notes are on the crystal's structure and ground state.", "The gap in r²SCAN is typically 20 to 30% too narrow, by our tests."], "values": {"binding_energy_from_the_valence_band_top_eV": 33.92, "binding_energy_shift_eV": 2.52, "initial_state_part_eV": 1.08, "screening_part_eV": 1.44, "counted_from": "the valence band's top", "reference_counted_from": "the Fermi level"}, "structure": {"cell": {"a": 4.486, "c": 8.604}, "sites": [["Al", "4e", 0, 0, 0.3359], ["W", "2a", 0, 0, 0], ["O", "4f", 0.3048, 0.3048, 0], ["O", "8j", 0.3017, 0.3017, 0.3338]], "relaxed_in": "r²SCAN", "starting_structure": "a calculated one from the Alexandria database"}, "ground_state": {"method": "r²SCAN", "program": "our DFT code", "energy_above_hull_meV_per_atom": 13, "magnetic_order": "none"}, "run_times": {"this_property": ["Our DFT code, r²SCAN DFPT permittivity and Born charges with their ground state (18 atoms, 100 k-points, further k-points of its own for the field's response): 19 s on 16 vCPUs (AMD EPYC).", "pydefect, image-charge correction: 1 s on 4 vCPUs (AMD EPYC).", "Its runs, timed or not, include those on its reference."]}}